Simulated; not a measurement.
{"formula": "Rb2CaV3F12", "space_group": "R-3m", "property": "magnetic ground state among collinear orders", "method": {"name": "r²SCAN+U (U = 1 eV on V)", "program": "dft", "known_error": "On oxides and halides with a U in our tests, it told rightly whether a magnet has a net moment or is an antiferromagnet in 158 of 184, missed measured ordered moments by 0.3 μB on average, and gave an order to 10 of 11 that really have none. Its competing phases and elements may have used any of our builds. Put on one zero, their energies agreed within 0.13 meV per atom in nine of ten, but about one magnetic run in fifty ended in another state."}, "notes": ["The moments are spins alone, and a site's is that within a sphere whose radius is about 0.4 of its atom's shortest bond.", "The polarisation is averaged over about 0.1 eV."], "caution": "Some of these results are doubtful; see the notes after them.", "values": {"magnetic_order": "ferromagnetic", "kind_of_order_is_decided_in_this_method": false, "net_moment_μB_per_formula_unit": 7.0, "magnetisation_T": 0.28, "site_moments_μB": {"V": 1.78}, "spin_polarisation_at_fermi_level_percent": 100, "whole_band_gap_of_the_insulating_spin_eV": 7.5, "list_of_orders": [{"order": "parallel spins", "energy_meV_per_magnetic_atom": 0}, {"order": "spins opposed in none of the V–V pairs at 3.75 Å and all at 6.38 Å", "energy_meV_per_magnetic_atom": 0.1}, {"order": "spins opposed in 1/3 of the V–V pairs at 3.75 Å and 1/3 at 6.38 Å", "energy_meV_per_magnetic_atom": 14.7}, {"order": "spins opposed in 1/3 of the V–V pairs at 3.75 Å and 1/6 at 6.38 Å", "energy_meV_per_magnetic_atom": 14.8}]}, "structure": {"cell": {"a": 7.49, "c": 18.012}, "sites": [["Rb", "6c", 0, 0, 0.3788], ["Ca", "3a", 0, 0, 0], ["V", "9d", 0.5, 0, 0.5], ["F", "18h", 0.1308, 0.8692, 0.1719], ["F", "18h", 0.1548, 0.8452, 0.9417]], "relaxed_in": "r²SCAN+U (U = 1 eV on V)", "starting_structure": "a calculated one from the Alexandria database"}, "ground_state": {"method": "r²SCAN+U", "program": "dft", "energy_above_hull_meV_per_atom": 26}, "notes_on_the_results": {"notes": ["By their coarse meshes of k-points, the list's energies can be several meV off.", "The magnetic order is undecided, since the lowest states are too close to rank with confidence. One of them has opposed spins and no net moment, and the values are for another. The pairs that F bridges at over 140° are V–F–V at 3.75 Å (143°).", "This is the lowest state found from nine collinear starts. The list's distances and energies, per V, are from rougher runs with fewer k-points, on the structure relaxed from parallel spins. With the full k-points, and relaxed only where that promised a gain, the best other state lies 0.1 meV per V higher. The list leaves out further states, from +32 up.", "The electrons with a U may settle in several states, and this is the lowest that a search found in this cell.", "The ground state's Fermi level lies about 0.3 eV above a gap of about 0.5 eV, with 1 electron between them for every 18 atoms, and about 0.3 eV below a gap of about 2.1 eV, with 2 holes between them for every 18 atoms. It is a half-metal, with its gap in the minority spin.", "The crystal comes out as a metal with its U, which suits insulators: a U favours moments, and an order of charges or orbitals that would open a gap can be missed."]}}